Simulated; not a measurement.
{"formula": "Cu2GaAlTe4", "space_group": "I-4", "property": "lattice thermal conductivity", "of": {"temperature_K": 300}, "method": {"name": "the phonons' Boltzmann equation with three-phonon, four-phonon and isotope scattering, and wave-like tunnelling between branches, on forces from r²SCAN+rVV10", "program": "The DFT code, phono3py 4.13 and FourPhonon 1.3, with our own scripts for the force constants", "known_error": "In our test of r²SCAN near 300 K on 44 crystals that are bonded in three dimensions, it lay typically 13% above single crystals' measured values and 50% above polycrystals', and one in ten was off by a factor of 2."}, "notes": ["Ga and Al are ordered here on sites with like surroundings, over which a real sample may mix them at random. The conductivity is the ordered model's. Scattering by disorder is left out, so the disordered alloy's may be several times lower, above all where it mixes unlike masses.", "The conductivity is a mean over directions, for the perfect lattice as it is at 0 K, whether or not that survives to this temperature.", "The force constants were fitted to the forces in 178 randomly displaced supercells, with Born charges found by perturbation theory with r²SCAN.", "The strongest bonds set the cubic forces' share, which says little of a loosely held atom.", "The carriers' medians are weighted by the heat that each mode carries, and that of the free path needn't be the product of the other two. These medians follow whichever modes still carry the heat, so more scattering can raise them.", "Branches are counted from the lowest at each wavevector.", "The phonons' mesh has 1,210 wavevectors, and a listed mode's share of the heat is that of all its equivalent wavevectors together. The modes nearest Γ also stand for the longer waves that the mesh misses, so their shares, and those of the lowest frequencies, depend on the mesh. The four-phonon rates are sampled at random, so the lifetime and share of a mode that is scattered mostly that way can be far off.", "Tunnelling between branches is in the conductivity, and is left out of the shares of the heat and of the medians.", "The grains' walls are taken to scatter every phonon. The values by axis within one grain have the bulk crystal's tunnelling.", "An element's sites are numbered in the order in which the structure lists them.", "Wavevectors q are in the reciprocal axes of the conventional cell.", "The values leave out spin–orbit coupling.", "The remaining notes are on the crystal's structure and ground state.", "r²SCAN+rVV10 puts Cu's and Ag's filled d levels too high, so such a compound's gap is typically 0.6 to 1.1 eV too narrow, and can close.", "With spin–orbit coupling a gap in r²SCAN+rVV10 is usually too narrow, so it needn't be nearer the real one than the gap without."], "values": {"conductivity_W_per_m_K": 12, "conductivity_by_axis_W_per_m_K": {"a": 12, "b": 12, "c": 12}, "isotopically_pure_conductivity_W_per_m_K": 12, "conductivity_in_100_nm_grains_W_per_m_K": 4.6, "conductivity_by_axis_within_one_100_nm_grain_W_per_m_K": {"a": 4.9, "b": 4.9, "c": 4.2}, "frequency_below_which_heat_is_carried_in_100_nm_grains_cm-1": {"50%": 49, "90%": 98}, "percent_of_heat_by_the_lowest_three_branches_in_100_nm_grains": 58, "lattice_thermal_diffusivity_mm2_per_s": 8.3, "isochoric_heat_capacity_MJ_per_m3_K": 1.46, "heat_carriers": {"median_free_path_nm": 270, "median_speed_km_per_s": 2.1, "median_lifetime_ps": 110, "percent_of_heat_capacity_that_carries_half_the_heat": 0.79}, "frequency_below_which_heat_is_carried_cm-1": {"50%": 32, "90%": 73}, "percent_of_heat_by_frequency_cm-1": {"0 to 20": 23, "20 to 30": 22, "30 to 40": 20, "40 to 50": 12, "50 to 60": 6, "60 to 70": 5, "70 to 80": 4, "80 to 90": 2, "90 to 100": 2, "over 100": 4}, "percent_of_heat_by_branch": {"1": 33, "2": 26, "3": 21, "4": 2, "5": 3, "6": 3, "7 to 24": 11}, "modes_that_carry_the_most_heat": [{"branch": 3, "at": "q = (1/11, 0, 0)", "equivalent_wavevectors": 4, "frequency_cm-1": 19, "speed_km_per_s": 3.8, "lifetime_ps": 350, "percent_of_heat": 4.6}, {"branch": 3, "at": "q = (1/11, 0, 1/5)", "equivalent_wavevectors": 8, "frequency_cm-1": 31, "speed_km_per_s": 4.0, "lifetime_ps": 140, "percent_of_heat": 3.7}, {"branch": 1, "at": "q = (1/11, 0, 0)", "equivalent_wavevectors": 4, "frequency_cm-1": 12, "speed_km_per_s": 2.4, "lifetime_ps": 630, "percent_of_heat": 3.4}, {"branch": 3, "at": "q = (0, 0, 1/5)", "equivalent_wavevectors": 2, "frequency_cm-1": 21, "speed_km_per_s": 3.7, "lifetime_ps": 450, "percent_of_heat": 3.4}, {"branch": 2, "at": "q = (1/11, 0, 0)", "equivalent_wavevectors": 4, "frequency_cm-1": 13, "speed_km_per_s": 2.5, "lifetime_ps": 480, "percent_of_heat": 2.7}, {"branch": 1, "at": "q = (1/11, 0, 1/5)", "equivalent_wavevectors": 8, "frequency_cm-1": 13, "speed_km_per_s": 1.7, "lifetime_ps": 500, "percent_of_heat": 2.5}, {"branch": 2, "at": "q = (1/11, 0, 1/5)", "equivalent_wavevectors": 8, "frequency_cm-1": 19, "speed_km_per_s": 2.5, "lifetime_ps": 220, "percent_of_heat": 2.3}, {"branch": 3, "at": "q = (1/11, 1/11, 1/5)", "equivalent_wavevectors": 8, "frequency_cm-1": 39, "speed_km_per_s": 4.1, "lifetime_ps": 68, "percent_of_heat": 1.8}], "heat_capacity_weighted_anharmonic_linewidth_percent_of_frequency": 0.98, "cubic_forces_at_classical_thermal_displacements_percent_of_harmonic": 21, "four_phonon_percent_of_heat_carrying_phonons_scattering": 17, "tunnelling_percent_of_conductivity": 1}, "structure": {"cell": {"a": 6.009, "c": 11.95}, "sites": [["Cu", "2a", 0, 0, 0], ["Cu", "2c", 0, 0.5, 0.25], ["Ga", "2b", 0, 0, 0.5], ["Al", "2d", 0, 0.5, 0.75], ["Te", "8g", 0.2395, 0.2497, 0.1253]], "relaxed_in": "r²SCAN+rVV10", "starting_structure": "a calculated one from the Open Quantum Materials Database"}, "ground_state": {"method": "r²SCAN+rVV10", "program": "dft", "energy_above_hull_meV_per_atom": 1, "magnetic_order": "none"}, "notes_on_the_results": {"notes": ["The conductivity would be 22% higher without four-phonon scattering, and 1% lower in the relaxation-time approximation.", "Our own correction for the longest sound waves, which phono3py's mesh samples poorly, gives 13% of the conductivity.", "By the fitted force constants, the lowest optical mode at Γ is 58 cm⁻¹, moving the atoms mostly perpendicular to c, with 58% of its kinetic energy on Te and 35% on Cu (19% on Cu2 and 15% on Cu1); and the lowest mode of the waves that double the cell, at q = (1/2, 1/2, 0), is 43 cm⁻¹, with 63% of its kinetic energy on Te and 29% on Cu (16% on Cu2 and 13% on Cu1).", "A separate calculation of its harmonic spectrum, by frozen waves, found no imaginary mode at its own wavevectors."]}, "run_times": {"this_property": ["Drawing of randomly displaced supercells: 1 s on 4 vCPUs (AMD EPYC).", "r²SCAN+rVV10 single point, 144 runs: from 7 s (32 atoms, 9 k-points) to 26 s (40 atoms, 12 k-points) on 16 vCPUs, summing to 31 min.", "r²SCAN+rVV10 single point, 38 runs (24 atoms): from 15 s (9 k-points) to 55 s (12 k-points) on 4 vCPUs, summing to 20 min.", "r²SCAN DFPT permittivity and Born charges with their ground state (8 atoms, 5×5×5 k-mesh, 8×8×8 k-mesh for the density and further k-points of its own for the field's response): 97 s on 16 vCPUs (Intel Xeon).", "phono3py and FourPhonon, phonon Boltzmann transport with three-phonon scattering and randomly sampled four-phonon processes, after a fit of force constants to given forces (8 atoms, 1,210 three-phonon q-points): 3.8 min on 16 vCPUs (AMD EPYC).", "Together these used 11 vCPU-hours."]}}